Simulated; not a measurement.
{"formula": "WOs3", "space_group": "P6_3/mmc", "property": "relaxed structure and formation energy", "method": {"name": "r²SCAN", "program": "dft", "known_error": "On alloys and other crystals with few anions or none in our tests, it missed measured formation enthalpies by 0.05 eV per atom and volumes by 1.5% on average. Its competing phases and elements may have used any of our builds. Put on one zero, their energies agreed within 0.13 meV per atom in nine of ten, but about one magnetic run in fifty ended in another state."}, "notes": ["A learned potential took the relaxation's first steps, and DFT finished it. No distortion of lower symmetry was looked for, except any that an order of spins or orbitals brings, so the crystal may be unstable against one.", "The values with spin–orbit coupling rest on a further run, with no atom moved. All the others leave it out.", "The hull is built from a list of measured and predicted phases of these elements, in the same method. Most of those were relaxed by a learned potential and then loosely by DFT, which in a few left the potential's cell as it was.", "In our tests the cohesive energies of 22 transition metals missed by 0.4 eV per atom on average, and a compound carries its elements' errors in proportion.", "The states at the Fermi level are averaged over about 0.1 eV.", "The formation energy is relative to bcc W and hcp Os.", "Our list of phases has no other structure of this formula, so none was compared.", "The relaxed crystal is itself among the listed phases, one from the Materials Project."], "structure": {"cell": {"a": 5.518, "c": 4.384}, "sites": [["W", "2c", "1/3", "2/3", 0.25], ["Os", "6h", 0.8337, 0.6674, 0.25]], "relaxed_in": "r²SCAN", "before_relaxation": {"source": "a calculated one from the Materials Project", "space_group": "P6_3/mmc", "cell": {"a": 5.529, "c": 4.397}, "sites": [["W", "2c", "1/3", "2/3", 0.25], ["Os", "6h", 0.8336, 0.6672, 0.25]]}}, "values": {"formation_energy_eV_per_atom": -0.048, "energy_above_hull_meV_per_atom": 0, "cohesive_energy_eV_per_atom": 8.13, "band_gap_eV": 0.0, "states_at_fermi_level_per_eV_per_atom": 0.79, "unenhanced_sommerfeld_coefficient_mJ_per_K2_per_mol_of_atoms": 1.87, "density_g_per_cm3": 21.68, "volume_Å3_per_atom": 14.45, "magnetic_order": "none", "formation_energy_with_spin_orbit_eV_per_atom": -0.058, "band_gap_with_spin_orbit_eV": 0.0, "states_at_fermi_level_with_spin_orbit_per_eV_per_atom": 0.85, "dimensions_of_bonding": 3, "is_polar": false, "nearest_neighbours_Å": {"Os–Os": 2.71, "W–Os": 2.71}, "neighbours": {"W": "12 Os (6 at 2.71 and 6 at 2.76 Å) [anticuboctahedron]", "Os": "8 Os (4 at 2.71, 2 at 2.75 and 2 at 2.77 Å) and 4 W (2 at 2.71 and 2 at 2.76 Å) [anticuboctahedron]"}, "shortest_distances_of_other_pairs_Å": {"W–W": 3.87}, "lowest_mixture_of_other_formulas": [{"formula": "W3Os13", "space_group": "P-6m2", "share_of_atoms": 0.923, "formation_energy_eV_per_atom": -0.048, "structure_is_from": "our own calculations"}, {"formula": "W", "share_of_atoms": 0.077}], "energy_above_that_mixture_meV_per_atom": -4}, "notes_on_the_results": {"notes": ["No lower state came from starting with parallel or opposed spins."]}, "run_times": {"relaxation_and_ground_state": ["The learned potential PET-MAD, first guess at the structure, which DFT may not use (8 atoms): 14 s on 4 vCPUs (AMD EPYC).", "r²SCAN single point, 17 runs: from 4 s (8 atoms, 384 k-points, light settings) to 62 s (16 atoms, 192 k-points, spin-polarised, light settings) on 4 vCPUs, summing to 5.1 min.", "r²SCAN relaxation, 2 runs (8 atoms): 4 s (441 k-points, 5 steps) and 43 s (891 k-points, 3 steps) on 4 vCPUs (AMD EPYC).", "r²SCAN single point with band energies (8 atoms, 441 k-points, bands at 166 k-points): 53 s on 4 vCPUs (AMD EPYC 7R43).", "r²SCAN single point with density of states (8 atoms, 189 k-points, 1,512-point k-mesh for the density of states): 11 s on 4 vCPUs (Intel Xeon 6975P-C).", "r²SCAN+SOC single point with density of states (8 atoms, 189 k-points, 1,512-point k-mesh for the density of states): 70 s on 4 vCPUs (Intel Xeon Platinum 8175M).", "Together these used 33 vCPU-minutes."]}}